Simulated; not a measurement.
{"formula": "Zn2InGa9", "space_group": "I4_1/amd", "property": "electric field gradients and quadrupole couplings", "method": {"name": "r²SCAN", "program": "dft", "known_error": "In our tests on 74 crystals, 83 quadrupole couplings of various elements lay typically 10% from the measured ones, and within 25% four times in five, though small ones can be far off."}, "notes": ["The gradients are for atoms at rest. Vzz is the tensor's principal value of largest size. A coupling is the size of eQVzz/h, for the isotope's tabulated quadrupole moment Q (Stone, IAEA, INDC(NDS)-0833, 2021). A site's number counts its element's sites in the structure's order.", "Spin–orbit coupling is left out, which can move the gradients at and beside In. In our tests it moved some heavy elements' by next to nothing, and Bi's in Bi₂Se₃ by over half."], "caution": "Some of these results are doubtful; see the notes after them.", "values": {"sites": {"Zn": {"Vzz_1e21_V_per_m2": 5.81, "asymmetry": 0.44, "isotope": "67Zn", "quadrupole_coupling_size_MHz": 17.1, "highest_NQR_line_MHz": 4.97}, "In": {"Vzz_1e21_V_per_m2": null}, "Ga1": {"Vzz_1e21_V_per_m2": 3.24, "asymmetry": 0.0, "Vzz_axis": "along c", "isotope": "69Ga", "quadrupole_coupling_size_MHz": 13.4, "highest_NQR_line_MHz": 6.7}, "Ga2": {"Vzz_1e21_V_per_m2": 4.22, "asymmetry": 0.86, "Vzz_axis": "at 83° to its shortest bond (to Ga)", "isotope": "69Ga", "quadrupole_coupling_size_MHz": 17.4, "highest_NQR_line_MHz": 9.74}}}, "structure": {"origin_choice": 2, "cell": {"a": 10.459, "c": 8.202}, "sites": [["Zn", "8c", 0, 0, 0], ["In", "4b", 0, 0.25, 0.375], ["Ga", "4a", 0, 0.75, 0.125], ["Ga", "32i", 0.123, 0.0526, 0.6576]], "relaxed_in": "r²SCAN", "starting_structure": "a calculated one from the Alexandria database"}, "ground_state": {"method": "r²SCAN", "program": "dft", "energy_above_hull_meV_per_atom": 109, "magnetic_order": "none"}, "notes_on_the_results": {"notes": ["In 10²¹ V/m², Vzz comes out as +0.83 (asymmetry 0.00) at In. That isn't given as a value, since it changes much with the k-points.", "By Löwdin's projections, Ga1's p orbital along the axis of Vzz holds 0.58 electrons, and the two across it 0.72 each on average; Ga2's p orbital along the axis of Vzz holds 0.62 electrons, and the two across it 0.72 each on average. These counts move charge from anions to cations, so they compare only between sites with like neighbours, and to about 0.03 electron. In our tests an imbalance of under 0.2 electron followed the gradient poorly.", "At Zn, a coarser mesh of k-points may change the gradient by up to a quarter, or by 0.04 × 10²¹ V/m² where it is small.", "Where the asymmetry is near 1, Vzz's sign and axis say little."]}, "run_times": {"this_property": ["r²SCAN single point with electric field gradients, 2 runs (24 atoms): 24 s (192 k-points) and 52 s (8×8×8 k-mesh) on 16 vCPUs (Intel Xeon).", "r²SCAN single point (24 atoms, 192 k-points): 25 s on 16 vCPUs (Intel Xeon).", "Together these used 27 vCPU-minutes."]}}